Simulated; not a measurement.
{"formula": "HgAsP", "space_group": "P1", "property": "band gap under pressure", "method": {"name": "r²SCAN, from cells of slightly less and more volume with the shape and atoms relaxed, at 0 K", "program": "dft", "known_error": "In our tests of r²SCAN on nine mostly stiff crystals without moments, the gap's dE/d ln V was on average 1.0 eV from the measured one and its dE/dP 7 meV per GPa, though a soft crystal's error per GPa can be many times that."}, "notes": ["The slopes leave out spin–orbit coupling, which can change them."], "caution": "The crystal's structure or ground state is in some doubt; see the notes after the results.", "structure": {"cell": {"a": 4.883, "b": 5.065, "c": 6.478, "alpha": 73.37, "beta": 75.66, "gamma": 72.63}, "sites": [["Hg", "1a", 0, 0, 0], ["Hg", "1a", 0.4805, 0.4806, 0.0068], ["As", "1a", 0.6725, 0.7493, 0.3353], ["As", "1a", 0.6965, 0.9889, 0.6137], ["P", "1a", 0.0011, 0.3004, 0.4091], ["P", "1a", 0.2326, 0.3051, 0.6615]], "relaxed_in": "r²SCAN", "starting_structure": "a calculated one from the Alexandria database"}, "values": {"gap_slope_with_pressure_meV_per_GPa": -168, "gap_slope_with_log_volume_eV": 5.26, "least_direct_gap_slope_with_log_volume_eV": 4.28, "hydrostatic_bulk_modulus_GPa": 31.3}, "ground_state": {"method": "r²SCAN", "program": "dft", "energy_above_hull_meV_per_atom": 83, "band_gap_eV": 0.34, "band_gap_with_spin_orbit_eV": 0.26, "magnetic_order": "none"}, "notes_on_the_results": {"notes": ["With 1% less and more volume (steps of 0.01 in ln V), and the shape and atoms relaxed, the pressure changes by +0.32 and −0.31 GPa, which is a bulk modulus of 31.3 GPa. Each 1% of volume changes a by 0.33%, b by 0.35% and c by 0.40%, and the angles too.", "The r²SCAN gap changes by −53 meV when squeezed and by +52 meV when stretched, so dE/d ln V is 5.26 eV and dE/dP is −168.1 meV per GPa.", "The least direct gap changes by −44 meV when squeezed and by +42 meV when stretched, so its dE/d ln V is 4.28 eV and its dE/dP is −136.8 meV per GPa.", "The remaining notes are on the crystal's structure and ground state.", "In r²SCAN, a gap as narrow as this crystal's is often half the real one, or less."]}, "run_times": {"this_property": ["r²SCAN relaxation in a fixed cell, 9 runs (6 atoms, 288 k-points): from 14 s (1 step) to 53 s (6 steps) on 16 vCPUs, summing to 4.5 min.", "r²SCAN single point with band energies, 3 runs (6 atoms, 168 k-points, bands at 93 k-points): 42 to 43 s each on 4 vCPUs (Intel Xeon), summing to 2.1 min.", "Together these used 81 vCPU-minutes."]}}